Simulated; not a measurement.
{"formula": "BaB6", "space_group": "Pm-3m", "property": "the elastic constants, and the bulk, shear and Young's moduli", "method": {"name": "small strains, starting from the crystal as relaxed in r²SCAN", "program": "our DFT code", "run_in": "r²SCAN", "as_run": ["Our DFT code strained the relaxed crystal, in r²SCAN."], "in_general": "The cell is strained slightly along each independent direction, its atoms are relaxed, and the elastic constants are read from the stresses, in the ground state's own method and magnetic order. The moduli are Hill's means for a dense polycrystal at 0 K. They say how a perfect crystal gives at first, and nothing of when it yields or breaks. Our DFT code, VASP or ABINIT gives the forces and stresses, and our own scripts fit the constants to them. Outside our DFT code they also relax the atoms, and they correct VASP's stress for its cutoff."}, "notes": ["Our DFT code strained the relaxed crystal, in r²SCAN."], "structure": {"cell": {"a": 4.268}, "sites": [["Ba", "1a", 0, 0, 0], ["B", "6f", 0.2058, 0.5, 0.5]], "relaxed_in": "r²SCAN", "starting_structure": "a measured one from the Crystallography Open Database"}, "values": {"bulk_modulus_in_GPa": 150, "shear_modulus_in_GPa": 139, "Young's_modulus_in_GPa": 319}, "notes_on_the_results": {"notes": ["Elastic constants in GPa (atoms relaxed under strains of about 1%): C₁₁ = 397, C₁₂ = 26.1, C₄₄ = 115.", "A polycrystal, by Hill's mean: bulk modulus 150 GPa, shear modulus 139 GPa, Young's modulus 319 GPa, Poisson's ratio 0.15."]}, "run_times": {"this_calculation": ["Our DFT code, r²SCAN relaxation in a fixed cell for the elastic constants, 2 runs (7 atoms, 16×16×16 k-mesh, 3 steps): 13 to 14 s each on 16 vCPUs (AMD EPYC)."]}}